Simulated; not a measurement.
{"formula": "C6H6N4O2", "space_group": "P-1", "property": "band gap under pressure", "method": {"name": "r²SCAN+rVV10, from cells of slightly less and more volume with the shape and atoms relaxed, at 0 K", "program": "dft", "known_error": "In our tests of r²SCAN on nine mostly stiff crystals without moments, the gap's dE/d ln V was on average 1.0 eV from the measured one and its dE/dP 7 meV per GPa, though a soft crystal's error per GPa can be many times that."}, "notes": ["Its molecules, chains or layers are only weakly bound to one another, so the modulus, and any slope per GPa, is rough.", "The remaining notes are on the crystal's structure and ground state.", "In a crystal of molecules, the gap in r²SCAN+rVV10 was typically 35 to 45% narrower than by G₀W₀ in our tests."], "caution": "Some of these results are doubtful; see the notes after them.", "structure": {"cell": {"a": 4.983, "b": 7.008, "c": 9.858, "alpha": 71.62, "beta": 80.42, "gamma": 80.26}, "sites": [["C", "2i", 0.0041, 0.3152, 0.2079], ["C", "2i", 0.0366, 0.062, 0.7492], ["C", "2i", 0.0824, 0.0907, 0.2738], ["C", "2i", 0.1913, 0.7014, 0.4253], ["C", "2i", 0.2245, 0.0226, 0.8618], ["C", "2i", 0.3216, 0.8516, 0.4426], ["H", "2i", 0.1755, 0.5698, 0.0892], ["H", "2i", 0.2279, 0.5451, 0.4912], ["H", "2i", 0.2809, 0.3236, 0.7986], ["H", "2i", 0.4069, 0.3505, 0.1353], ["H", "2i", 0.4683, 0.8163, 0.5198], ["H", "2i", 0.4671, 0.1651, 0.9359], ["O", "2i", 0.2345, 0.6087, 0.7684], ["O", "2i", 0.2684, 0.8504, 0.9483], ["N", "2i", 0.0174, 0.7446, 0.3287], ["N", "2i", 0.2098, 0.4174, 0.1329], ["N", "2i", 0.2658, 0.045, 0.3678], ["N", "2i", 0.3373, 0.1806, 0.8618]], "relaxed_in": "r²SCAN+rVV10", "starting_structure": "a measured one from the Crystallography Open Database"}, "values": {"gap_slope_with_pressure_meV_per_GPa": -49.2, "gap_slope_with_log_volume_eV": 0.93, "least_direct_gap_slope_with_log_volume_eV": 1.09, "hydrostatic_bulk_modulus_GPa": 18.9}, "ground_state": {"method": "r²SCAN+rVV10", "program": "dft", "energy_above_hull_meV_per_atom": 176, "band_gap_eV": 2.66, "magnetic_order": "none"}, "notes_on_the_results": {"notes": ["With 2% less and more volume (steps of 0.02 in ln V), and the shape and atoms relaxed, the pressure changes by +0.41 and −0.35 GPa, which is a bulk modulus of 18.9 GPa. Each 1% of volume changes a by 0.26%, b by 0.26% and c by 0.44%, and the angles too.", "The r²SCAN+rVV10 gap changes by −19 meV when squeezed and by +18 meV when stretched, so dE/d ln V is 0.93 eV and dE/dP is −49.2 meV per GPa.", "The least direct gap changes by −22 meV when squeezed and by +21 meV when stretched, so its dE/d ln V is 1.09 eV and its dE/dP is −57.7 meV per GPa.", "A slope of under 1 eV in the volume is within the method's error, so even its sign is unsure."]}, "run_times": {"this_property": ["r²SCAN+rVV10 relaxation in a fixed cell, 11 runs (36 atoms, 140 k-points): from 10 s (1 step) to 64 s (9 steps) on 16 vCPUs, summing to 7.3 min.", "r²SCAN+rVV10 single point with band energies, 3 runs (36 atoms, 32 k-points): from 8 s (bands at 84 k-points) to 10 s (bands at 38 k-points) on 16 vCPUs, summing to 26 s.", "Together these used 2.1 vCPU-hours."]}}